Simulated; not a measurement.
{"formula": "Ho2Ru3Ge5", "space_group": "Ibam", "property": "plasma frequency and Fermi velocity", "method": {"name": "r²SCAN", "program": "Our DFT code and BoltzTraP2 26.3.1", "known_error": "In our tests on 28 metals, its plasma frequencies missed the measured ones by 13% in the median and were mostly too high, most of all in the magnets Fe and FeSn, at 1.7 and 2.6 times the measured."}, "notes": ["BoltzTraP2 interpolated the bands from 13200 irreducible k-points. The sums over the Fermi surface are at 300 K, without spin–orbit coupling. The plasma frequency is Drude's, unscreened. All electrons are taken to have one mean free path λ, which isn't calculated. Correlations that make electrons heavier are left out.", "The remaining notes are on the crystal's structure and ground state.", "Ho is calculated as trivalent, with its 4f electrons held in the core, so their moment and levels are left out. Its PAW file is pslibrary's, regenerated with an added f projector that was set by agreement with VASP."], "caution": "Some of these results are doubtful; see the notes after them.", "values": {"plasma_frequency_eV": 1.47, "rms_fermi_velocity_1e5_m_per_s": 3.43, "resistivity_times_mean_free_path_1e-16_ohm_m2": 84.6, "lowest_plasma_frequency_eV": 0.79, "highest_plasma_frequency_eV": 1.95, "resistivity_times_mean_free_path_along_best_axis_1e-16_ohm_m2": 52.1, "resistivity_times_mean_free_path_along_worst_axis_1e-16_ohm_m2": 223}, "structure": {"cell": {"a": 9.781, "b": 12.406, "c": 5.723}, "sites": [["Ho", "8j", 0.231, 0.3603, 0], ["Ru", "4a", 0, 0, 0.25], ["Ru", "8j", 0.0918, 0.6475, 0], ["Ge", "4b", 0.5, 0, 0.25], ["Ge", "8g", 0, 0.2072, 0.25], ["Ge", "8j", 0.1752, 0.0882, 0]], "relaxed_in": "r²SCAN", "starting_structure": "a calculated one from the Materials Project"}, "ground_state": {"method": "r²SCAN", "program": "our DFT code", "energy_above_hull_meV_per_atom": 0, "magnetic_order_without_4f_moments": "none"}, "notes_on_the_results": {"notes": ["The plasma frequency is 1.95 eV along c, 1.44 along a and 0.79 along b, with a root mean square of 1.47. On their own k-mesh, these sums have 0.12 states per eV and atom at the Fermi level.", "The resistivity times λ is 52.1 × 10⁻¹⁶ Ω m² along c, 85.0 along a and 223 along b, with a harmonic mean of 84.6.", "In this method it has few carriers, whose number rests on a slight overlap of the bands, so these figures are only rough.", "The remaining notes are on the crystal's structure and ground state.", "Learned potentials relaxed some other structures of this formula and put them higher, and DFT didn't calculate them, so one may still be lower."]}, "run_times": {"this_property": ["Our DFT code, r²SCAN single point with band energies, 31 runs (20 atoms, 144 k-points): from 23 s (bands at 51 k-points) to 3.5 min (bands at 963 k-points) on 16 vCPUs (AMD EPYC), summing to 64 min.", "BoltzTraP2, band interpolation and Boltzmann transport, 5 runs (20 atoms, 7 bands): from 3 s (51 irreducible k-points) to 15 s (1,926 irreducible k-points) on 4 vCPUs (AMD EPYC), summing to 30 s.", "BoltzTraP2, band interpolation and Boltzmann transport, 2 runs (20 atoms, 7 bands): 2.4 min (6,141 irreducible k-points) and 12 min (13,200 irreducible k-points) on 32 vCPUs.", "Together these used 24 vCPU-hours."]}}